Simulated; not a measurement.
{"material": "amorphous Si₇₅Zr₂₅ oxynitride with 59% N", "nominal_atomic_percent": {"N": 35.81, "O": 24.89, "Si": 29.48, "Zr": 9.83}, "how_its_cells_were_made": "The learned potential PET-MAD-S 1.6 cooled 6 melts of about 100 atoms (starting temperature 3700 to 4300 K) at 82 to 95 K/ps, with its pressure corrected to DFT's, to 45% of their starting temperature, and then to 300 K in a few ps. VASP, in r²SCAN+rVV10 without spin, then relaxed each glass's atoms and volume at 0 K. Springs kept the hot anions from pairing. So fast a quench leaves more disorder than a real glass has, and the composition may really crystallise or unmix.", "cell": "Number 4 of 6. One cell's values scatter about the glass's.", "atoms_in_the_cell": {"N": 36, "O": 24, "Si": 29, "Zr": 10}, "structure": {"method": "A learned potential's quench, last relaxed in r²SCAN+rVV10 by our DFT code.", "cubic_cell_side_angstrom": 10.737, "positions_angstrom": {"N": [[0.44, 10.05, 1.34], [1.15, 3.79, 3.7], [0.54, 1.12, 7.87], [5.56, 6.98, 8.05], [5.72, 7.46, 3.79], [6.58, 2.31, 3.32], [7.98, 0.99, 6.65], [1.69, 2.31, 5.53], [4.01, 9.23, 5.95], [9.23, 8.16, 10.64], [2.7, 10.59, 0.03], [1.56, 1.17, 2.85], [4.13, 5.49, 10.1], [2.9, 5.76, 8.01], [4.99, 6.86, 1.14], [5.65, 4.19, 1.42], [1.43, 10.3, 5.41], [1.5, 7.92, 6.8], [9.12, 0.73, 2.33], [5.67, 10.59, 9.95], [10.33, 8.42, 3.27], [3.92, 2.96, 3.61], [9.64, 3.82, 8.88], [5.77, 9.41, 1.97], [3.71, 8.37, 9.24], [8.76, 0.11, 10.22], [2.19, 7.59, 0.68], [9.86, 3.34, 6.13], [7.25, 4.74, 7.38], [0.82, 5.27, 6.04], [6.95, 10.6, 4.05], [3.02, 4.95, 1.86], [7.1, 5.88, 10.14], [5.51, 0.23, 7.3], [5.83, 2.66, 6.07], [9.73, 9.04, 7.94]], "O": [[7.51, 7.13, 1.71], [4.78, 3.92, 8.02], [6.97, 4.96, 3.64], [3.9, 2.2, 1.04], [7.55, 9.01, 6.17], [2.97, 0.75, 7.29], [5.22, 5.29, 5.6], [0.28, 6.55, 8.34], [8.3, 3.62, 1.61], [1.1, 9.0, 9.4], [3.38, 10.11, 2.45], [6.82, 1.14, 1.06], [0.03, 1.68, 0.06], [2.51, 3.19, 9.25], [8.28, 6.9, 7.94], [7.38, 9.0, 8.87], [9.59, 5.88, 0.71], [2.25, 7.89, 4.36], [4.47, 0.79, 4.85], [9.48, 10.47, 5.1], [0.67, 6.15, 2.67], [9.5, 7.16, 5.86], [7.09, 1.87, 8.9], [0.76, 4.07, 0.97]], "Si": [[6.06, 7.78, 2.09], [1.53, 6.23, 7.21], [3.37, 6.37, 0.91], [0.64, 3.69, 5.38], [1.36, 4.72, 2.33], [5.67, 5.52, 0.32], [6.53, 1.52, 7.28], [6.95, 3.76, 2.46], [1.51, 0.88, 6.46], [4.07, 6.8, 8.77], [2.5, 8.88, 10.27], [5.8, 4.2, 6.75], [7.48, 0.91, 2.72], [5.96, 5.96, 4.37], [2.37, 8.9, 5.64], [4.17, 0.12, 6.37], [9.9, 0.44, 0.84], [5.26, 2.25, 4.48], [4.1, 3.54, 1.94], [8.85, 9.28, 9.46], [2.03, 0.01, 1.72], [2.2, 2.39, 3.86], [7.93, 10.51, 5.47], [0.45, 8.25, 8.13], [8.3, 6.8, 0.32], [7.11, 0.72, 10.17], [3.48, 4.39, 8.85], [6.93, 6.09, 8.39], [8.7, 8.13, 6.9]], "Zr": [[0.41, 7.1, 4.51], [1.65, 1.43, 9.54], [10.71, 10.44, 3.61], [5.09, 9.56, 3.9], [9.51, 5.07, 7.28], [5.51, 9.2, 8.37], [9.73, 3.89, 0.21], [9.46, 2.05, 7.68], [0.08, 7.82, 1.38], [4.76, 0.23, 0.93]]}}, "density": {"method": "The volume that VASP's r²SCAN+rVV10 gave after the learned potential's quench.", "known_error": "It was 4% from the measured density (root mean square) in 45 oxide glasses and dense films.", "g_per_cm3": 3.51}, "thermal_conductivity": {"method": "Calculated by the harmonic theory of Allen and Feldman, in r²SCAN+rVV10 without spin, by our plane-wave PAW DFT code. That relaxed the cell's atoms again at its volume, to 0.003 eV/Å, and found its force constants by perturbation theory, at 500 eV and Γ. They were interpolated to 4×4×4 wavevectors, with the long-ranged forces of the Born charges. A mode's diffusivity sums its couplings to the others by the heat flux, and we gave that sum's delta function a Gaussian's standard deviation of 1.6 meV, which is four spacings of the lower half of the modes. The modes have Bose–Einstein statistics, and the structure is frozen at every temperature. Anharmonicity, the long free paths of sound waves, any electrons' heat and a film's interfaces are left out.", "known_error": "It usually reads low, and it failed its check on films. For about 55 bulk oxide glasses at room temperature, it gave a median 0.8 of the measured value, and 0.65 to 1.1 for eight in ten. About a quarter of those were measured as diffusivities, which we multiplied by our own heat capacities. For 19 oxide and nitride films the median was 0.8 too, but that range was 0.5 to 1.6, and it predicted the changes between one laboratory's films no better than assuming none. In–Zn and In–Ga–Zn oxides read 0.45 to 0.75, and no oxide of Hf or Zr could be checked. Other temperatures are nearly unchecked, and the cold values can be much lower still, as Si₃N₄'s was at 100 K.", "at_300_k_w_per_m_k": 0.937, "along_x_y_and_z_at_300_k_w_per_m_k": [0.887, 0.952, 0.973], "by_temperature_w_per_m_k": {"100 K": 0.403, "150 K": 0.595, "200 K": 0.741, "250 K": 0.852, "300 K": 0.937, "400 K": 1.05, "500 K": 1.13, "600 K": 1.17}}, "dielectric_response": {"method": "Perturbation theory in r²SCAN+rVV10 by our DFT code, on a shifted 2×2×2 mesh, with the ions' part from the harmonic modes at Γ. One soft mode can dominate that part in a cell.", "known_error": "These weren't themselves checked against measurements. In 356 oxide cells both constants were a median 2% above those of a method in VASP, whose static constant erred by about 25% against measured oxides. That one was 1.6 to 1.8 times too high for five of nine films with much La or Zr, and only 0.4 to 0.6 of the four highest measured constants, those of Nb₂O₅, SrTa₂O₆, LaLuO₃ and a bismuth borate.", "electronic_dielectric_constant": 4.06, "static_dielectric_constant": 10.0, "mean_born_charges_e": {"N": -2.53, "O": -2.15, "Si": 3.34, "Zr": 4.6}}, "run_times": ["r²SCAN+rVV10 relaxation, perturbation theory with a field and Allen–Feldman sums in our DFT code (99 atoms): 380 s on 16 vCPUs (AMD EPYC)."]}